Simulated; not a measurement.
{"formula": "RbCa2Nb3O10", "space_group": "P4/mmm", "property": "Seebeck coefficient against doping and temperature", "of": {"carriers": "electrons"}, "method": {"name": "Boltzmann equation at a constant relaxation time, on r²SCAN's bands with spin–orbit coupling", "program": "The DFT code and BoltzTraP2 26.3.1", "known_error": "In our only tests with gaps over 1 eV in r²SCAN, on three oxides and TiCoSb, whose gaps reach 2.2 eV, it fell short of all 14 measured coefficients, typically by a third. Our checks add no k-points between the lines that a note describes, so a value can occasionally be off by several times what they show, above all where many bands cross near an edge, as in a supercell."}, "notes": ["Each mass is that of one parabolic band with as many electrons and the same conductivity or Seebeck coefficient.", "While one sign of carrier conducts, the coefficient depends on how the relaxation time changes with energy, and not on its length. The second set of values has scattering in proportion to the density of states, which in doped crystals missed measurements by more, nearly always falling short, and sometimes had the wrong sign.", "Doping only moves the Fermi level in the static crystal's bands, which is crude at 10²¹ per cm³. Phonon drag and polarons are left out, and whether the crystal can be so doped or so heated isn't calculated.", "The remaining notes are on the crystal's structure and ground state.", "A real form can lie above another if it is made at high pressure or temperature. DFT can also misrank two forms, as r²SCAN puts rutile above anatase, and hcp Co above bcc.", "The gap in r²SCAN is typically 20 to 30% too narrow, by our tests."], "caution": "Some of these results are doubtful; see the notes after them.", "structure": {"cell": {"a": 3.907, "c": 15.058}, "sites": [["Rb", "1a", 0, 0, 0], ["Ca", "2g", 0, 0, 0.3506], ["Nb", "1d", 0.5, 0.5, 0.5], ["Nb", "2h", 0.5, 0.5, 0.2179], ["O", "2e", 0, 0.5, 0.5], ["O", "2h", 0.5, 0.5, 0.1005], ["O", "2h", 0.5, 0.5, 0.3708], ["O", "4i", 0, 0.5, 0.2464]], "relaxed_in": "r²SCAN", "starting_structure": "a calculated one from the Materials Project"}, "values": {"net_doping_per_cm3": [1e+18, 1e+19, 1e+20, 1e+21], "seebeck_coefficient_microvolt_per_K": {"300 K": [-444, -247, -97, -21], "600 K": [-544, -348, -173, -43], "900 K": [-605, -408, -220, -63]}, "seebeck_coefficient_with_scattering_by_density_of_states_microvolt_per_K": {"300 K": [-422, -223, -23, -17], "600 K": [-482, -284, -101, -35], "900 K": [-538, -341, -158, -51]}, "seebeck_coefficient_by_axis_microvolt_per_K": {"a": {"300 K": [-444, -247, -97, -21], "600 K": [-544, -348, -173, -43], "900 K": [-605, -408, -220, -63]}, "c": {"300 K": [null, null, null, null], "600 K": [null, null, null, null], "900 K": [null, null, null, null]}}, "conductivity_over_relaxation_time_1e18_per_ohm_m_s": {"300 K": [0.061, 0.61, 5.7, 44], "600 K": [0.057, 0.57, 5.4, 44], "900 K": [0.053, 0.53, 5.1, 43]}, "conductivity_over_relaxation_time_by_axis_1e18_per_ohm_m_s": {"a": {"300 K": [0.092, 0.92, 8.6, 67], "600 K": [0.086, 0.85, 8.1, 66], "900 K": [0.08, 0.8, 7.7, 65]}, "c": {"300 K": [null, null, null, null], "600 K": [null, null, null, null], "900 K": [null, null, null, null]}}, "fermi_level_above_the_conduction_band_bottom_eV": {"300 K": [-0.08, -0.01, 0.1, 0.4], "600 K": [-0.21, -0.08, 0.07, 0.4], "900 K": [-0.36, -0.18, 0.03, 0.4]}, "conductivity_mass_in_electron_masses": {"300 K": [0.46, 0.46, 0.49, 0.63], "600 K": [0.49, 0.5, 0.52, 0.64], "900 K": [0.53, 0.53, 0.55, 0.65]}, "seebeck_mass_in_electron_masses": {"300 K": [0.68, 0.66, 0.75, 0.7], "600 K": [0.74, 0.74, 0.81, 0.71], "900 K": [0.79, 0.79, 0.82, 0.71]}, "highest_power_factor_over_relaxation_time_1e10_W_per_m_K2_s": {"300 K": 6.6, "600 K": 18, "900 K": 29}, "doping_at_that_power_factor_per_cm3": {"300 K": 2e+20, "600 K": 2e+20, "900 K": 3e+20}, "seebeck_coefficient_at_that_power_factor_microvolt_per_K": {"300 K": -76, "600 K": -126, "900 K": -150}, "with_a_coefficient_of_at_least_100_microvolt_per_K": {"highest_power_factor_over_relaxation_time_1e10_W_per_m_K2_s": {"300 K": 5.2}, "doping_at_that_power_factor_per_cm3": {"300 K": 9e+19}, "seebeck_coefficient_at_that_power_factor_microvolt_per_K": {"300 K": -100}}, "gap_of_these_bands_eV": 2.08}, "ground_state": {"method": "r²SCAN", "program": "dft", "energy_above_hull_meV_per_atom": 46, "magnetic_order": "none"}, "notes_on_the_results": {"notes": ["The bands have a gap of 2.08 eV, against a gap of 2.09 eV without spin–orbit coupling.", "The sums count the calculated bands' states within 1.2 eV of the band edges, with BoltzTraP2's limit on the Fermi function's argument (fd._FD_XMAX) set to 60. For the second set, our script finds the mean squared velocity at each energy in bins of 0.005 meV, on up to eight randomly shifted k-meshes.", "BoltzTraP2 interpolated the bands from 504 k-points that symmetry leaves distinct, and misses further points near the edges by about 1 meV. The crystal's lattice planes lie up to 15.1 Å apart, so each k-point near a band edge was put on a line of 16 across the zone, at right angles to those planes. As a check, the sums were repeated with lines of half as many, and with a Fourier series that is smoother from one line to the next, each time with other random shifts. That changes the given tables of Seebeck coefficients and conductivities by 5% or less, with a coefficient's size taken as at least 86 μV/K and at most 500. Any that it changes by over 5%, or doesn't give, is null, as is an axis's coefficient wherever its conductivity is. So is any mass or power factor that rests on one, or itself changes by over 10%, or whose best doping isn't settled.", "The values without an axis are for grains of all orientations side by side. It can conduct under 5% as well along c as it does at best, so the coefficient there is of little use.", "The highest power factor is sought among the dopings of 10¹⁷ to 10²¹ per cm³ that give the coefficient the carriers' own sign, and leave the Fermi level within 0.5 eV of the gap. At 300 K its coefficient is under 100 μV/K in size, so the carriers' own conduction of heat would leave a poor thermoelectric.", "The remaining notes are on the crystal's structure and ground state.", "The crystal lies 46 meV per atom above another structure of this formula, one from OQMD in space group Pc."]}, "run_times": {"this_property": ["r²SCAN+SOC single point with band energies, 3 runs (16 atoms, 36 k-points): from 13 s (bands at 30 k-points) to 37 s (bands at 123 k-points) on 16 vCPUs (AMD EPYC), summing to 69 s.", "r²SCAN+SOC single point with band energies, 2 runs (16 atoms, 36 k-points): 91 s (bands at 180 k-points) and 3.0 min (bands at 181 k-points) on 16 vCPUs (Intel Xeon).", "BoltzTraP2, band interpolation and Boltzmann transport, 3 runs (16 atoms, 11 bands): from 15 s (276 irreducible k-points) to 30 s (504 irreducible k-points) on 4 vCPUs (AMD EPYC), summing to 72 s.", "Together these used 96 vCPU-minutes."]}}